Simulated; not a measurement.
{"formula": "ScMg3", "space_group": "Pm-3m", "property": "Bader charges", "method": {"name": "r²SCAN, with Bader's analysis of the density", "program": "our DFT code", "known_error": "In our tests on over 100 crystals, our DFT code's and VASP's mean charges of an element differed by 0.01 e in the median, and by about 0.3 e at most, in perchlorates, where our DFT code's match a calculation with all the electrons."}, "notes": ["A Bader charge is not an oxidation state: in a salt it's usually smaller, and in an alloy it also counts how the atoms share the space.", "Our own script averages the atoms' charges, and gives any maximum of the density on a bond between two like atoms of a non-metal or metalloid to those atoms.", "Electrons between the atoms, as in an electride, count as an atom's unless the density has a maximum there."], "caution": "The crystal's structure or ground state is in some doubt; see the notes after the results.", "structure": {"cell": {"a": 4.507}, "sites": [["Sc", "1a", 0, 0, 0], ["Mg", "3c", 0, 0.5, 0.5]], "relaxed_in": "r²SCAN", "starting_structure": "a calculated one from the Materials Project"}, "values": {"mean_charges_e": {"Sc": 0.88, "Mg": -0.29}, "mean_basin_volumes_Å3": {"Sc": 18.6, "Mg": 24.3}}, "ground_state": {"method": "r²SCAN", "program": "our DFT code", "energy_above_hull_meV_per_atom": 0, "magnetic_order": "antiferromagnetic"}, "notes_on_the_results": {"notes": ["The remaining notes are on the crystal's structure and ground state.", "Only some starts reach its moments, and DFT often gives such a metal moments that the real one lacks, so this one's may not be real."]}, "run_times": {"this_property": ["Our DFT code, r²SCAN single point with Bader charges (8 atoms, 11×11×11 k-mesh, spin-polarised): 13 s on 16 vCPUs (AMD EPYC)."]}}